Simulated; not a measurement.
{"formula": "Ti6NiBi2", "space_group": "P-62m", "property": "relaxed structure and formation energy", "method": {"name": "r²SCAN", "program": "dft", "known_error": "On magnetic metals in our tests, it missed measured formation enthalpies by 0.08 eV per atom and volumes by 2% on average. Its competing phases and elements may have used any of our builds. Put on one zero, their energies agreed within 0.13 meV per atom in nine of ten, but about one magnetic run in fifty ended in another state."}, "notes": ["A learned potential took the relaxation's first steps, and DFT finished it. No distortion of lower symmetry was looked for, except any that an order of spins or orbitals brings, so the crystal may be unstable against one.", "The values with spin–orbit coupling rest on a further run, with no atom moved and the spins started along c. All the others leave it out. In our tests on four compounds of Pb, formation energies lay 0.12 eV per atom below measured enthalpies on average without the coupling, and 0.03 below with it.", "The hull is built from a list of measured and predicted phases of these elements, in the same method. Most of those were relaxed by a learned potential and then loosely by DFT, which in a few left the potential's cell as it was.", "In our tests the cohesive energies of 22 transition metals missed by 0.4 eV per atom on average, and a compound carries its elements' errors in proportion.", "Without spin–orbit coupling, which lowers free atoms of Tl, Pb, Bi and Po, the cohesive energy is too high.", "The states at the Fermi level are averaged over about 0.1 eV.", "A label such as Ti1 counts that element's sites, in the structure's order.", "The formation energy is relative to ω-Ti (lower in r²SCAN than its usual form), ferromagnetic fcc Ni and rhombohedral Bi.", "Our list of phases has no other structure of this formula, so none was compared."], "caution": "Some of these results are doubtful; see the notes after them.", "structure": {"cell": {"a": 7.345, "c": 3.554}, "sites": [["Ti", "3f", 0.3793, 0, 0], ["Ti", "3g", 0.7711, 0, 0.5], ["Ni", "1a", 0, 0, 0], ["Bi", "2d", "1/3", "2/3", 0.5]], "relaxed_in": "r²SCAN", "before_relaxation": {"source": "a calculated one from the Open Quantum Materials Database", "space_group": "P-62m", "cell": {"a": 7.372, "c": 3.513}, "sites": [["Ti", "3f", 0.377, 0, 0], ["Ti", "3g", 0.7687, 0, 0.5], ["Ni", "1a", 0, 0, 0], ["Bi", "2d", "1/3", "2/3", 0.5]]}}, "values": {"formation_energy_eV_per_atom": -0.253, "energy_above_hull_meV_per_atom": 12, "cohesive_energy_eV_per_atom": 4.4, "band_gap_eV": 0.0, "states_at_fermi_level_per_eV_per_atom": 0.49, "unenhanced_sommerfeld_coefficient_mJ_per_K2_per_mol_of_atoms": 1.16, "density_g_per_cm3": 7.64, "volume_Å3_per_atom": 18.45, "magnetic_order": "antiferromagnetic", "kind_of_order_is_decided_in_this_method": true, "net_moment_μB_per_formula_unit": 0.0, "formation_energy_with_spin_orbit_eV_per_atom": -0.231, "band_gap_with_spin_orbit_eV": 0.0, "states_at_fermi_level_with_spin_orbit_per_eV_per_atom": 0.49, "dimensions_of_bonding": 3, "is_polar": false, "nearest_neighbours_Å": {"Ti–Ni": 2.45, "Ti–Bi": 2.91}, "neighbours": {"Ti1": "1 Ni at 2.79 Å, 4 Bi at 2.91 Å and 6 Ti (4 at 3.01 and 2 at 3.38 Å)", "Ti2": "2 Ni at 2.45 Å (93° apart), 2 Bi at 2.91 Å and 8 Ti (2 at 2.91, 4 at 3.01 and 2 at 3.38 Å)", "Ni": "9 Ti (6 at 2.45 and 3 at 2.79 Å) [tricapped trigonal prism]", "Bi": "9 Ti at 2.91 Å"}, "shortest_distances_of_other_pairs_Å": {"Ni–Ni": 3.55, "Bi–Bi": 3.55}, "lowest_mixture_of_other_formulas": [{"formula": "Ti4NiBi2", "space_group": "I4/mcm", "share_of_atoms": 0.778, "formation_energy_eV_per_atom": -0.341, "structure_is_from": "the Materials Project"}, {"formula": "Ti", "share_of_atoms": 0.222}], "energy_above_that_mixture_meV_per_atom": 12}, "notes_on_the_results": {"notes": ["The relaxed crystal is itself among the listed phases, one built by analogy with a form of Hf₆NiBi₂.", "Only some starts reach its moments, and DFT often gives such a metal moments that the real one lacks, so this one's may not be real.", "In its magnetic order, a distortion strains the crystal by up to 0.4% and shifts atoms by up to 0.02 Å, which is averaged out in the structure that is given."]}, "run_times": {"relaxation_and_ground_state": ["The learned potential PET-OMat, first guess at the structure, which DFT may not use (9 atoms): 11 s on 4 vCPUs (AMD EPYC).", "r²SCAN single point, 16 runs: from 15 s (9 atoms, 250 k-points, light settings) to 64 s (18 atoms, 5×5×5 k-mesh, spin-polarised, light settings) on 4 vCPUs (Intel Xeon), summing to 10 min.", "r²SCAN single point, 4 runs (18 atoms, spin-polarised): from 33 s to 2.1 min (both of those: 180 k-points, light settings) on 16 vCPUs (Intel Xeon), summing to 4.9 min.", "r²SCAN relaxation, 2 runs (9 atoms, 275 k-points): 26 s (6 steps) and 32 s (5 steps) on 4 vCPUs (Intel Xeon).", "r²SCAN relaxation (18 atoms, 135 k-points, spin-polarised, 5 steps): 1.9 min on 16 vCPUs (Intel Xeon).", "r²SCAN single point with band energies (18 atoms, 256 k-points, bands at 141 k-points, spin-polarised): 2.4 min on 16 vCPUs (Intel Xeon).", "r²SCAN single point with density of states (18 atoms, 4×4×4 k-mesh, 8×8×8 k-mesh for the density of states, spin-polarised): 61 s on 16 vCPUs (Intel Xeon).", "r²SCAN+SOC single point with density of states (18 atoms, 4×4×4 k-mesh, 8×8×8 k-mesh for the density of states): 2.8 min on 16 vCPUs (Intel Xeon).", "Together these used 4.2 vCPU-hours."]}}